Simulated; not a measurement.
{"formula": "Sc2Rh2GaAl3", "space_group": "Cm", "property": "relaxed structure and formation energy", "method": {"name": "r²SCAN", "program": "dft", "known_error": "On alloys and other crystals with few anions or none in our tests, it missed measured formation enthalpies by 0.05 eV per atom and volumes by 1.5% on average. Its competing phases and elements may have used any of our builds. Put on one zero, their energies agreed within 0.13 meV per atom in nine of ten, but about one magnetic run in fifty ended in another state."}, "notes": ["A learned potential took the relaxation's first steps, and DFT finished it. No distortion of lower symmetry was looked for, except any that an order of spins or orbitals brings, so the crystal may be unstable against one.", "The hull is built from a list of measured and predicted phases of these elements, in the same method. Most of those were relaxed by a learned potential and then loosely by DFT, which in a few left the potential's cell as it was.", "In our tests the cohesive energies of 22 transition metals missed by 0.4 eV per atom on average, and a compound carries its elements' errors in proportion.", "The states at the Fermi level are averaged over about 0.1 eV.", "A label such as Sc1 counts that element's sites, in the structure's order.", "The formation energy is relative to hcp Sc (ferromagnetic in r²SCAN, unlike the real metal; the moments lower that metal by about 40 meV per Sc atom), fcc Rh, α-Ga and fcc Al.", "Our list of phases has no other structure of this formula, so none was compared."], "values": {"formation_energy_eV_per_atom": -0.852, "energy_above_hull_meV_per_atom": 74, "cohesive_energy_eV_per_atom": 4.92, "band_gap_eV": 0.0, "states_at_fermi_level_per_eV_per_atom": 0.58, "unenhanced_sommerfeld_coefficient_mJ_per_K2_per_mol_of_atoms": 1.38, "density_g_per_cm3": 5.49, "volume_Å3_per_atom": 16.87, "magnetic_order": "none", "dimensions_of_bonding": 3, "is_polar": true, "nearest_neighbours_Å": {"Rh–Al": 2.49, "Rh–Ga": 2.54, "Sc–Rh": 2.64}, "neighbours": {"Sc1": "3 Rh (1 at 2.64 and 2 at 2.96 Å), 2 Ga at 2.97 Å, 8 Al at 3.02 to 3.21 Å and 2 Sc at 3.66 and 3.71 Å [2 more Rh at 3.65 to 3.71 Å]", "Sc2": "3 Rh (1 at 2.67 and 2 at 2.93 Å), 7 Al at 3.00 to 3.22 Å, 3 Ga (1 at 3.09 and 2 at 3.16 Å) and 2 Sc at 3.66 and 3.71 Å [2 more Rh at 3.63 to 3.70 Å]", "Rh1": "5 Al (1 at 2.52, 2 at 2.54 and 2 at 2.56 Å), 1 Ga at 2.54 Å and 3 Sc (1 at 2.64 and 2 at 2.96 Å)", "Rh2": "4 Al (1 at 2.49, 1 at 2.50 and 2 at 2.55 Å), 2 Ga at 2.58 Å and 3 Sc (1 at 2.67 and 2 at 2.93 Å)", "Ga": "3 Rh (1 at 2.54 and 2 at 2.58 Å), 4 Al (1 at 2.71, 1 at 2.74 and 2 at 3.04 Å) and 5 Sc (2 at 2.97, 1 at 3.09 and 2 at 3.16 Å)", "Al1": "3 Rh (1 at 2.52 and 2 at 2.55 Å), 1 Ga at 2.71 Å, 3 Al (1 at 2.86 and 2 at 2.96 Å) and 5 Sc (1 at 3.01, 2 at 3.05 and 2 at 3.22 Å)", "Al2": "3 Rh (1 at 2.49 and 2 at 2.56 Å), 4 Al (1 at 2.71, 1 at 2.86 and 2 at 2.96 Å) and 5 Sc (2 at 3.03, 1 at 3.04 and 2 at 3.21 Å)", "Al3": "3 Rh (1 at 2.50 and 2 at 2.54 Å), 1 Al at 2.71 Å, 3 Ga (1 at 2.74 and 2 at 3.04 Å) and 5 Sc (2 at 3.00, 1 at 3.02 and 2 at 3.20 Å)"}, "lowest_mixture_of_other_formulas": [{"formula": "Sc6Rh5Al7", "space_group": "P6_3/mcm", "share_of_atoms": 0.422, "formation_energy_eV_per_atom": -0.96, "structure_is_by_analogy": true}, {"formula": "Sc2Rh3Al9", "space_group": "C2/c", "share_of_atoms": 0.241, "formation_energy_eV_per_atom": -0.859, "structure_is_from": "Alexandria"}, {"formula": "Sc3RhGa5", "space_group": "P-62m", "share_of_atoms": 0.225, "formation_energy_eV_per_atom": -0.812, "structure_is_by_analogy": true}, {"formula": "RhAl", "space_group": "Pm-3m", "share_of_atoms": 0.113, "formation_energy_eV_per_atom": -1.167, "structure_is_from": "the Materials Project"}], "energy_above_that_mixture_meV_per_atom": 74}, "structure": {"cell": {"a": 9.492, "b": 4.145, "c": 6.86, "beta": 90.31}, "sites": [["Sc", "2a", 0, 0, 0], ["Sc", "2a", 0.142, 0, 0.5053], ["Rh", "2a", 0.2777, 0, 0.0007], ["Rh", "2a", 0.8602, 0, 0.5033], ["Ga", "2a", 0.4351, 0, 0.7025], ["Al", "2a", 0.4241, 0, 0.3074], ["Al", "2a", 0.7148, 0, 0.2008], ["Al", "2a", 0.7139, 0, 0.8061]], "relaxed_in": "r²SCAN", "before_relaxation": {"source": "a calculated one from the Open Quantum Materials Database", "space_group": "Cm", "cell": {"a": 9.583, "b": 4.167, "c": 6.861, "beta": 90.2}, "sites": [["Sc", "2a", 0, 0, 0], ["Sc", "2a", 0.1454, 0, 0.504], ["Rh", "2a", 0.2782, 0, 0.0007], ["Rh", "2a", 0.8628, 0, 0.5026], ["Ga", "2a", 0.4387, 0, 0.7032], ["Al", "2a", 0.4287, 0, 0.3062], ["Al", "2a", 0.7137, 0, 0.2007], ["Al", "2a", 0.7137, 0, 0.805]]}}, "notes_on_the_results": {"notes": ["No lower state came from starting with parallel or opposed spins."]}, "run_times": {"relaxation_and_ground_state": ["The learned potential PET-MAD, first guess at the structure, which DFT may not use (8 atoms): 16 s on 4 vCPUs (AMD EPYC).", "r²SCAN single point, 8 runs (8 atoms): from 12 s (288 k-points, light settings) to 24 s (240 k-points, spin-polarised, light settings) on 4 vCPUs (AMD EPYC), summing to 2.3 min.", "r²SCAN single point, 5 runs: from 11 s (8 atoms, 720 k-points) to 25 s (16 atoms, 120 k-points, spin-polarised, light settings) on 16 vCPUs (AMD EPYC), summing to 92 s.", "r²SCAN relaxation (8 atoms, 288 k-points, 5 steps): 12 s on 16 vCPUs (AMD EPYC).", "r²SCAN single point with band energies (8 atoms, 360 k-points, bands at 424 k-points): 15 s on 16 vCPUs (AMD EPYC).", "Together these used 42 vCPU-minutes."]}}